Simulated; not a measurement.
{"layers_of": "N", "formula": "N", "series": "Only the coverage changes.", "face": "C54-TiSi₂(131)", "about": "Part of a network of reactions for the thermal atomic layer deposition of TiSi2 on itself. The slab was cut from the crystal at rev-vdW-DF2's lattice (a = 4.805, b = 8.267, c = 8.541 Å), and is 7.5 Å thick, with its lowest 50% of atoms held and Si and Ti outermost. In rev-vdW-DF2 its surface energy is 10% above that of the lowest face that was tried, (111), at chemical potentials midway between those of the film's equilibria with its two neighbouring solids. In rev-vdW-DF2's tests of this slab with Cl, CO and an adatom, a finer k-mesh than the energies' moved an energy of adsorption by up to 0.01 eV (0.8%), a wider cell (where the site was the same) by 0.008 eV (0.5%), and more held layers by 0.01 eV (0.7%), where the percentages are of those energies' mean size. By rev-vdW-DF2's static energies this ending would take up more Si even at the film's Si-poor limit, so a lone fragment here binds to a face that would probably be partly covered. The film is taken to be this form of the crystal, though it may grow in another, or be amorphous.", "method": "Plane-wave PAW DFT in our DFT code. rev-vdW-DF2 made the structures and vibrations, from starts that learned potentials proposed, and r²SCAN+rVV10, optB88-vdW and RPBE are single points on those structures. optB88-vdW is close kin to rev-vdW-DF2, so their agreement shows little. RPBE has no dispersion, so it binds large fragments too weakly, to the slab and to each other. A star marks what is adsorbed. Energies are electronic, with no zero-point energy unless they say so. PET-MAD ran with D3 dispersion. The slab is Ti24Si48, with its lowest 36 atoms held, in a cell of 1.11 nm² by 22.5 Å, with a dipole correction. Its k-mesh is 2×2 shifted for structures and 3×3 shifted for energies, which are extrapolated from a Gaussian smearing of 0.2 eV. Each energy had a search for lower electronic states. rev-vdW-DF2's also tested for a magnet, and the other methods have spin only where it found one. Each layer is the lowest that was found with every copy whole and touching the slab, and with no atom of the slab over about 1.8 Å from its site. It has to repeat with the cell, so an order that doesn't fit is missed. Copies may not come within bonding distance, of about 1.25 single bonds, except by metal, Si or B atoms, or as bare P. Nothing here tests a layer against breaking up, or against a compound of the film.", "known_errors": ["Against 9 binding energies of H, O and small molecules on Ru, Rh and Ir, derived from measurements, the mean absolute error was 0.33 eV (29% of the mean size) in rev-vdW-DF2, 0.49 (43%) in r²SCAN+rVV10, 0.33 (29%) in optB88-vdW and 0.29 (25%) in RPBE. In rev-vdW-DF2, all of them were too strong. RPBE's error is mostly that of NH₃ and two alkanes, which it binds too weakly or not at all. In rev-vdW-DF2, 7 differences between them of over 0.2 eV (0.61 on average) were 25% off, and 100% had the right sign. So rev-vdW-DF2 missed our pass mark (0.2 eV and 25%, with differences under 50% off and 85% right in sign). Trends between faces are barely tested. No measured case had a halogen, a precursor or a large ligand, or was on Mo or a compound.", "Against the 7 densest layers seen in vacuum on Ru and Rh, the mean absolute error was 0.10 of a layer (17% of the mean size) in rev-vdW-DF2, 0.14 (23%) in r²SCAN+rVV10, 0.10 (17%) in optB88-vdW and 0.08 (14%) in RPBE. Ours end where one more molecule binds by under 30 kT, partly at assumed temperatures, and Cl's and Br's were 56% and 31% too dense in rev-vdW-DF2, though slow sticking may limit the measured ones. Against 2 measured falls of binding with coverage on Ru, the mean absolute error was 0.18 eV (41% of the mean size) in rev-vdW-DF2, 0.15 (34%) in r²SCAN+rVV10, 0.18 (40%) in optB88-vdW and 0.07 (16%) in RPBE. So rev-vdW-DF2 met our pass mark (20% in the layers, and 0.2 eV and 50% in the falls). No measured case was of a large ligand, or on Mo or a compound.", "For 42 random fragments and faces, a search twice as long from another seed differed by 0.010 eV a copy on average over 216 counts (4% of their mean change with coverage), and 0.24 at worst, where no atom of the slab had moved by over 0.8 Å. Where one had, it was 0.037 eV a copy on average over 69 counts (11% of their mean change with coverage), and 0.23 at worst.", "In 54 random cases with no spin in the narrower cells, VASP's r²SCAN+rVV10 gave the changes in a copy's mean energy with coverage within 0.011 eV of this program's on average (2.4% of their mean size), and 0.05 eV at worst."], "search": "At each count the learned potential PET-MAD began 64 to 144 relaxations, of ordered and random arrangements and of changes to the lowest. Another learned potential also ranked the lowest, with short anneals. DFT relaxed up to 4 of each count, and a lower one may exist.", "reaction": "½ N2(g) → N*", "how_to_read": "A further copy's energy is the mean for those added since the row before. Structures have z from the clean slab's highest atom. Only the last listed copy vibrates, with everything else still, and it needn't be a typical one.", "clean_face_in_rev-vdW-DF2": {"sides_Å": [[11.3, 0.0], [-0.33, 9.78]], "repeats_of_its_smallest_cell": 3, "work_function_eV": 4.38, "highest_atoms_Å": "Si 7.23 2.15 -2.34; Si 3.25 8.67 -2.34; Si 10.89 5.41 -2.34; Ti 9.73 1.04 -2.31; Ti 5.75 7.56 -2.31; Ti 2.09 4.30 -2.31; Si 4.61 3.26 -2.24; Si 0.95 0.00 -2.24; Si 8.27 6.52 -2.24; Si 8.34 4.55 -0.61; Si 4.68 1.29 -0.61; Si 0.70 7.81 -0.61; Ti 10.79 3.55 -0.62; Ti 7.13 0.28 -0.62; Ti 3.15 6.81 -0.62; Si 1.98 2.47 -0.55; Si 9.29 8.99 -0.55; Si 5.63 5.73 -0.55; Si 11.26 1.05 -0.03; Si 7.28 7.57 -0.03; Si 3.62 4.31 -0.03; Ti 6.21 3.27 -0.07; Ti 2.55 0.00 -0.07; Ti 9.87 6.53 -0.07; Si 8.75 2.11 0.00; Si 4.76 8.63 0.00; Si 1.10 5.37 0.00"}, "layers": [{"copies": 1, "per_nm²": 0.9, "each_further_copy_eV": {"rev-vdW-DF2": -1.63, "r²SCAN+rVV10": -1.74, "optB88-vdW": -1.67, "RPBE": -1.19, "range": "0.55 eV, 35% of their mean size (0.11 eV without RPBE)", "signs": "agree"}, "in_rev-vdW-DF2": {"copies_by_their_bonds": {"N to 1 Si and 2 Ti": 1}, "bonds_to_the_slab_Å": {"N–Si": "1.73", "N–Ti": "1.96 to 1.97"}, "mean_bader_charge_e": -1.75, "work_function_eV": 4.52, "largest_move_of_a_slab_atom_Å": 0.21, "the_last_copy's_wavenumbers_cm-1": "427 489 620", "structure_Å": "N -0.21 5.05 0.81"}}, {"copies": 4, "per_nm²": 3.6, "each_further_copy_eV": {"rev-vdW-DF2": -1.37, "r²SCAN+rVV10": -1.49, "optB88-vdW": -1.41, "RPBE": -0.92, "range": "0.57 eV, 44% of their mean size (0.12 eV without RPBE)", "signs": "agree"}, "mean_of_all_copies_eV": {"rev-vdW-DF2": -1.43, "r²SCAN+rVV10": -1.55, "optB88-vdW": -1.48, "RPBE": -0.99}, "in_rev-vdW-DF2": {"copies_by_their_bonds": {"N to 1 Si and 2 Ti": 3, "N to 2 Si and 1 Ti": 1}, "bonds_to_the_slab_Å": {"N–Si": "1.72 to 1.76", "N–Ti": "1.94 to 2.01"}, "to_the_nearest_other_copy_Å": "3.10 to 4.79", "mean_bader_charge_e": -1.8, "work_function_eV": 4.96, "largest_move_of_a_slab_atom_Å": 0.37, "the_last_copy_is_bonded": "N to 1 Si and 2 Ti", "the_last_copy's_wavenumbers_cm-1": "441 492 639", "structure_Å": "N 2.74 5.38 0.79; N 7.42 1.78 0.83; N 10.96 5.01 0.84; N 3.48 8.41 0.85"}}, {"copies": 6, "per_nm²": 5.4, "each_further_copy_eV": {"rev-vdW-DF2": -0.93, "r²SCAN+rVV10": -1.14, "optB88-vdW": -0.96, "RPBE": -0.45, "range": "0.69 eV, 79% of their mean size (0.21 eV without RPBE)", "signs": "agree"}, "mean_of_all_copies_eV": {"rev-vdW-DF2": -1.27, "r²SCAN+rVV10": -1.41, "optB88-vdW": -1.31, "RPBE": -0.81}, "in_rev-vdW-DF2": {"copies_by_their_bonds": {"N to 1 Si and 2 Ti": 3, "N to 3 Si and 1 Ti": 1, "N to 2 Si and 2 Ti": 1, "N to 2 Si and 1 Ti": 1}, "bonds_to_the_slab_Å": {"N–Si": "1.70 to 2.00", "N–Ti": "1.94 to 2.53"}, "to_the_nearest_other_copy_Å": "2.73 to 3.61", "mean_bader_charge_e": -1.91, "work_function_eV": 5.0, "largest_move_of_a_slab_atom_Å": 0.56, "the_last_copy_is_bonded": "N to 1 Si and 2 Ti", "the_last_copy's_wavenumbers_cm-1": "434 489 624", "structure_Å": "N 3.23 2.13 0.55; N 10.93 4.94 0.85; N 3.41 8.34 0.85; N 2.58 5.15 0.21; N 5.17 4.46 0.72; N 7.47 1.68 0.85"}}, {"copies": 8, "per_nm²": 7.2, "mean_of_all_copies_eV": {"rev-vdW-DF2": -1.18, "r²SCAN+rVV10": -1.33, "optB88-vdW": -1.25, "RPBE": -0.72}, "in_rev-vdW-DF2": {"copies_by_their_bonds": {"N to 2 Si and 1 Ti": 5, "N to 1 Si and 2 Ti": 3}, "bonds_to_the_slab_Å": {"N–Si": "1.66 to 1.81", "N–Ti": "1.91 to 2.23"}, "to_the_nearest_other_copy_Å": "2.66 to 3.05", "mean_bader_charge_e": -1.94, "work_function_eV": 5.05, "largest_move_of_a_slab_atom_Å": 1.24, "the_last_copy_is_bonded": "N to 2 Si and 1 Ti", "the_last_copy's_wavenumbers_cm-1": "323 484 804", "structure_Å": "N 3.43 8.43 0.81; N 5.19 4.58 0.63; N 7.47 1.86 0.87; N 2.57 5.52 0.88; N 6.38 8.80 1.03; N 10.86 5.03 0.82; N 9.25 8.16 1.03; N 7.57 6.13 0.67"}}, {"copies": 10, "per_nm²": 9.0, "mean_of_all_copies_eV": {"rev-vdW-DF2": -1.13, "r²SCAN+rVV10": -1.27, "optB88-vdW": -1.18, "RPBE": -0.66}, "in_rev-vdW-DF2": {"copies_by_their_bonds": {"N to 2 Si and 1 Ti": 5, "N to 1 Si and 2 Ti": 3, "N to 2 Si and 2 Ti": 1, "N to 3 Si and 1 Ti": 1}, "bonds_to_the_slab_Å": {"N–Si": "1.65 to 2.01", "N–Ti": "1.90 to 2.48"}, "to_the_nearest_other_copy_Å": "2.65 to 3.03", "mean_bader_charge_e": -1.97, "work_function_eV": 5.16, "largest_move_of_a_slab_atom_Å": 1.2, "the_last_copy_is_bonded": "N to 2 Si and 1 Ti", "the_last_copy's_wavenumbers_cm-1": "323 486 823", "structure_Å": "N 2.56 5.11 0.17; N 3.26 2.14 0.53; N 5.18 4.47 0.71; N 10.90 5.14 0.83; N 7.35 1.80 0.88; N 9.12 8.20 0.96; N 3.31 8.28 0.84; N 6.26 8.81 1.03; N 10.38 2.20 1.04; N 7.48 6.13 0.72"}}, {"copies": 12, "per_nm²": 10.9, "mean_of_all_copies_eV": {"rev-vdW-DF2": -1.17, "r²SCAN+rVV10": -1.34, "optB88-vdW": -1.24, "RPBE": -0.69}, "in_rev-vdW-DF2": {"copies_by_their_bonds": {"N to 2 Si and 1 Ti": 6, "N to 2 Si and 2 Ti": 3, "N to 1 Si and 2 Ti": 2, "N to 2 Si": 1}, "bonds_to_the_slab_Å": {"N–Si": "1.63 to 1.83", "N–Ti": "1.88 to 2.40"}, "to_the_nearest_other_copy_Å": "2.66 to 3.00", "copies_under_a_slab_atom": 2, "mean_bader_charge_e": -2.01, "work_function_eV": 5.33, "largest_move_of_a_slab_atom_Å": 1.56, "the_last_copy_is_bonded": "N to 2 Si and 2 Ti", "the_last_copy's_wavenumbers_cm-1": "358 433 820", "structure_Å": "N 10.41 1.74 -0.06; N 6.29 8.75 0.96; N 3.39 3.00 1.99; N 5.43 4.72 0.82; N 8.18 6.28 0.62; N 10.21 8.77 0.69; N 3.32 8.36 0.87; N -0.26 5.21 0.89; N 1.49 0.95 1.23; N 1.52 3.53 -0.20; N 2.79 5.68 1.18; N 8.49 3.54 0.33"}}, {"copies": 14, "per_nm²": 12.7, "mean_of_all_copies_eV": {"rev-vdW-DF2": -1.15, "r²SCAN+rVV10": -1.32, "optB88-vdW": -1.22, "RPBE": -0.64}, "in_rev-vdW-DF2": {"copies_by_their_bonds": {"N to 2 Si and 1 Ti": 5, "N to 2 Si and 2 Ti": 4, "N to 1 Si and 2 Ti": 2, "N to 3 Si and 1 Ti": 1, "N to 3 Si": 1, "N to 3 Si and 2 Ti": 1}, "bonds_to_the_slab_Å": {"N–Si": "1.66 to 2.06", "N–Ti": "1.88 to 2.62"}, "to_the_nearest_other_copy_Å": "2.50 to 2.84", "copies_under_a_slab_atom": 3, "mean_bader_charge_e": -2.06, "work_function_eV": 5.03, "largest_move_of_a_slab_atom_Å": 1.31, "the_last_copy_is_bonded": "N to 3 Si and 2 Ti", "the_last_copy's_wavenumbers_cm-1": "429 511 787", "structure_Å": "N 4.73 9.83 0.19; N 6.50 8.48 1.57; N 10.49 2.44 1.22; N 5.23 4.27 0.90; N 9.31 7.83 0.99; N 3.14 2.07 0.47; N 7.46 5.81 0.73; N 5.08 7.00 -0.31; N 3.29 7.99 1.30; N 0.67 9.57 0.70; N 2.76 4.92 -0.12; N 0.87 6.76 0.35; N 7.38 1.73 0.99; N 9.64 0.59 -0.23"}}, {"copies": 16, "per_nm²": 14.5, "mean_of_all_copies_eV": {"rev-vdW-DF2": -1.13, "r²SCAN+rVV10": -1.29, "optB88-vdW": -1.22, "RPBE": -0.63}, "in_rev-vdW-DF2": {"copies_by_their_bonds": {"N to 2 Si and 1 Ti": 5, "N to 2 Si and 2 Ti": 4, "N to 1 Si and 2 Ti": 3, "N to 3 Si and 1 Ti": 2, "N to 2 Si": 1, "N to 3 Si": 1}, "bonds_to_the_slab_Å": {"N–Si": "1.64 to 1.90", "N–Ti": "1.84 to 2.35"}, "to_the_nearest_other_copy_Å": "2.49 to 2.83", "copies_under_a_slab_atom": 7, "mean_bader_charge_e": -2.04, "work_function_eV": 5.19, "largest_move_of_a_slab_atom_Å": 1.69, "the_last_copy_is_bonded": "N to 3 Si and 1 Ti", "the_last_copy's_wavenumbers_cm-1": "450 530 721", "structure_Å": "N 5.03 -0.18 0.09; N 5.31 4.01 0.78; N 1.92 4.21 -0.38; N 2.79 4.26 2.32; N 0.79 9.52 0.65; N 3.26 7.78 1.32; N 7.58 1.50 1.04; N 10.77 2.34 1.41; N 11.41 5.33 1.16; N 6.45 8.39 1.50; N 9.95 0.72 -0.29; N 4.98 6.78 -0.34; N 8.88 3.47 -0.02; N 7.40 5.79 0.72; N 9.28 7.86 0.93; N 3.46 1.94 0.61"}}, {"copies": 17, "per_nm²": 15.4, "mean_of_all_copies_eV": {"rev-vdW-DF2": -1.14, "r²SCAN+rVV10": -1.32, "optB88-vdW": -1.22, "RPBE": -0.63}, "in_rev-vdW-DF2": {"copies_by_their_bonds": {"N to 2 Si and 2 Ti": 5, "N to 2 Si and 1 Ti": 5, "N to 1 Si and 2 Ti": 3, "N to 3 Si and 1 Ti": 2, "N to 2 Si": 1, "N to 3 Si": 1}, "bonds_to_the_slab_Å": {"N–Si": "1.64 to 1.90", "N–Ti": "1.82 to 2.40"}, "to_the_nearest_other_copy_Å": "2.48 to 2.83", "copies_under_a_slab_atom": 7, "mean_bader_charge_e": -2.04, "work_function_eV": 5.21, "largest_move_of_a_slab_atom_Å": 1.36, "the_last_copy_is_bonded": "N to 3 Si and 1 Ti", "the_last_copy's_wavenumbers_cm-1": "435 530 680", "structure_Å": "N 5.01 -0.05 0.20; N 5.28 4.13 0.71; N 1.58 4.02 -0.42; N 2.77 4.86 1.86; N 0.78 9.46 0.70; N 3.38 7.91 1.49; N 7.44 1.47 1.06; N 10.63 2.16 1.50; N 11.02 5.01 1.25; N 6.54 8.44 1.58; N 9.83 0.64 -0.30; N 5.11 6.96 -0.29; N 1.18 6.72 0.13; N 8.76 3.35 0.00; N 7.45 5.80 0.70; N 9.32 7.87 0.93; N 3.36 2.10 0.64"}}, {"copies": 18, "per_nm²": 16.3, "mean_of_all_copies_eV": {"rev-vdW-DF2": -1.17, "r²SCAN+rVV10": -1.35, "optB88-vdW": -1.26, "RPBE": -0.66}, "in_rev-vdW-DF2": {"copies_by_their_bonds": {"N to 2 Si and 1 Ti": 7, "N to 2 Si and 2 Ti": 7, "N to 2 Si": 2, "N to 2 Si and 3 Ti": 1, "N to 3 Si and 1 Ti": 1}, "bonds_to_the_slab_Å": {"N–Si": "1.65 to 1.95", "N–Ti": "1.93 to 2.53"}, "to_the_nearest_other_copy_Å": "2.44 to 2.78", "copies_under_a_slab_atom": 10, "mean_bader_charge_e": -2.06, "work_function_eV": 5.33, "largest_move_of_a_slab_atom_Å": 1.66, "the_last_copy_is_bonded": "N to 2 Si and 1 Ti", "the_last_copy's_wavenumbers_cm-1": "372 551 970", "structure_Å": "N 3.78 2.86 0.87; N 7.78 6.38 0.91; N 2.98 5.74 1.23; N 5.40 7.38 -0.20; N 7.60 2.39 0.57; N 6.02 8.35 2.33; N 5.75 0.56 0.23; N 9.45 3.97 0.34; N 1.44 4.07 -0.30; N 1.38 7.24 -0.05; N 3.43 8.92 0.50; N 8.23 9.06 0.62; N 1.40 1.38 0.54; N 11.11 5.84 1.41; N 10.02 1.44 -0.25; N 10.27 1.86 2.33; N -0.31 9.10 0.95; N 5.66 4.64 0.89"}}], "denser_layers": "With 19 copies PET-MAD's relaxations left no such layer: two copies came within bonding distance (31 starts); one of the slab's atoms left its site (1 start). DFT didn't try that count. So the last row is where the search ended, and a real layer may saturate before or after it.", "unevenness": "In rev-vdW-DF2 these counts lie above patches of a thinner and a denser layer: 6 (0.33 eV a cell), 8 (0.65 eV a cell), 10 (1.06 eV a cell), 12 (0.45 eV a cell), 14 (0.57 eV a cell), 16 (0.79 eV a cell), 17 (0.54 eV a cell). Either the copies gather into islands, or the denser layer rebuilds the face, or the cell or the search missed a lower arrangement.", "whether_the_methods_agree_on_further_copies": {"margin_eV": 0.05, "on_each_member's_sign": {"agree": 3, "disagree": 0}, "on_each_pair's_order": {"agree": 3, "disagree": 0}}, "doubts": ["Some of these results are doubtful; see the notes after them."], "notes_on_the_results": {"doubts": ["With 8, 10, 12, 14, 16, 17, 18 in the cell, atoms of the slab move by up to 1.7 Å, which the listed structures don't show. So those energies include a lifting of atoms or a rebuilding of the face, which wasn't searched for itself. They can lie several eV a cell above the lowest, so no further copy's energy is listed between such a row and the next."]}, "run_times": ["a search for a fragment's layers with the learned potential PET-MAD (94 atoms): 3,293 s on 16 vCPUs (Intel Xeon).", "anneals by molecular dynamics, and relaxations with a learned potential, and not DFT, 10 runs (73 to 90 atoms): 77 to 143 s each on one shared H100.", "relaxations with a learned potential, and not DFT, 10 runs (73 to 90 atoms): 1 to 2 s each on one shared H100.", "rev-vdW-DF2 relaxation of a slab in our DFT code, 39 runs (72 to 90 atoms): 31 to 659 s each on 16 vCPUs (AMD EPYC, Intel Xeon).", "rev-vdW-DF2 single point on a slab in our DFT code, with a search for lower electronic states, 12 runs (72 to 90 atoms): 17 to 651 s each on 16 vCPUs (AMD EPYC, Intel Xeon).", "r²SCAN+rVV10 single point on a slab in our DFT code, with a search for lower electronic states, 11 runs (72 to 90 atoms): 77 to 490 s each on 16 vCPUs (AMD EPYC, Intel Xeon).", "optB88-vdW single point on a slab in our DFT code, with a search for lower electronic states, 11 runs (72 to 90 atoms): 33 to 245 s each on 16 vCPUs (AMD EPYC, Intel Xeon).", "RPBE single point on a slab in our DFT code, with a search for lower electronic states, 11 runs (72 to 90 atoms): 21 to 87 s each on 16 vCPUs (AMD EPYC, Intel Xeon).", "rev-vdW-DF2 force constants of an adsorbate by finite differences in our DFT code, 10 runs (73 to 90 atoms): 56 to 99 s each on 16 vCPUs (AMD EPYC, Intel Xeon)."]}